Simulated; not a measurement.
{"formula": "Y4PdC2", "space_group": "Cmcm", "property": "plasma frequency and Fermi velocity", "method": {"name": "r²SCAN", "program": "The DFT code and BoltzTraP2 26.3.1", "known_error": "In our tests on 28 metals, its plasma frequencies missed the measured ones by 13% in the median and were mostly too high, most of all in the magnets Fe and FeSn, at 1.7 and 2.6 times the measured."}, "notes": ["BoltzTraP2 interpolated the bands from 147 irreducible k-points. The sums over the Fermi surface are at 300 K, without spin–orbit coupling. The plasma frequency is Drude's, unscreened. All electrons are taken to have one mean free path λ, which isn't calculated. Correlations that make electrons heavier are left out.", "These are the figures of the magnetic order that is given, and can change much with that order."], "caution": "The crystal's structure or ground state is in some doubt; see the notes after the results.", "values": {"plasma_frequency_eV": 1.82, "rms_fermi_velocity_1e5_m_per_s": 1.97, "resistivity_times_mean_free_path_1e-16_ohm_m2": 34.4, "lowest_plasma_frequency_eV": 1.44, "highest_plasma_frequency_eV": 2.26, "resistivity_times_mean_free_path_along_best_axis_1e-16_ohm_m2": 24.9, "resistivity_times_mean_free_path_along_worst_axis_1e-16_ohm_m2": 50.4, "spin_polarisation_of_current_percent": 7}, "structure": {"cell": {"a": 3.686, "b": 12.134, "c": 12.781}, "sites": [["Y", "4a", 0, 0, 0], ["Y", "4c", 0, 0.4348, 0.25], ["Y", "8f", 0, 0.2658, 0.6063], ["Pd", "4c", 0, 0.1126, 0.25], ["C", "8f", 0, 0.3644, 0.0627]], "relaxed_in": "r²SCAN", "starting_structure": "a calculated one from the Alexandria database"}, "ground_state": {"method": "r²SCAN", "program": "dft", "energy_above_hull_meV_per_atom": 79, "magnetic_order": "ferromagnetic", "kind_of_order_is_decided_in_this_method": false}, "notes_on_the_results": {"notes": ["The plasma frequency is 2.26 eV along a, 1.67 along c and 1.44 along b, with a root mean square of 1.82.", "The resistivity times λ is 24.9 × 10⁻¹⁶ Ω m² along a, 36.7 along c and 50.4 along b, with a harmonic mean of 34.4.", "The mean plasma frequency is 1.34 eV for the majority spin and 1.24 eV for the minority spin, which add in squares. In these sums the two spins have 0.53 and 0.14 states per eV and atom, with root-mean-square velocities of 1.63 and 2.92 × 10⁵ m/s. With one relaxation time, the current's spin polarisation is 7%, in favour of the majority spin.", "The remaining notes are on the crystal's structure and ground state.", "The magnetic order is undecided, since a rougher run with opposed spins, which are slight within the atomic spheres, ended near or below parallel spins and wasn't followed up. DFT often gives a metal weak moments that the real one lacks, so this one's may not be real."]}, "run_times": {"this_property": ["r²SCAN single point with band energies, 3 runs (14 atoms, 324 k-points, spin-polarised): from 52 s (bands at 147 k-points) to 67 s (bands at 320 k-points) on 16 vCPUs (Intel Xeon), summing to 3.0 min.", "BoltzTraP2, band interpolation and Boltzmann transport, 2 runs (14 atoms, 13 bands): 5 s (68 irreducible k-points) and 5 s (147 irreducible k-points) on 4 vCPUs (AMD EPYC).", "Together these used 48 vCPU-minutes."]}}